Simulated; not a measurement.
{"fragment": "Mo(NH2)Br3", "formula": "MoH2NBr3", "face": "β-Mo₂N(001)", "about": "Part of a network of reactions for the thermal atomic layer deposition of Mo2N on itself. The slab was cut from the crystal at rev-vdW-DF2's lattice (a = 4.244, c = 7.987 Å), and is 10.3 Å thick, with its lowest 67% of atoms held and Mo and N outermost. In rev-vdW-DF2 it had the lowest surface energy of 12 endings with the film's own formula, of 8 low-index faces that aren't polar, each in its smallest cell. In rev-vdW-DF2's tests of this slab with Cl, CO and an adatom, a finer k-mesh than the energies' moved an energy of adsorption by up to 0.03 eV (1.3%), a wider cell (where the site was the same) by 0.01 eV (0.4%), and more held layers by 0.01 eV (0.6%), where the percentages are of those energies' mean size. In rev-vdW-DF2 3.5% of the bulk crystal's phonon modes are imaginary, down to 125i cm⁻¹, so it may distort, though this slab didn't. By that functional's static energies this ending would take up more N wherever the film is stable, so a lone fragment here binds to a face that would probably be partly covered. Vibrations are taken on a rigid slab, so by the reduced mass the stretch of a bond to one of its N, other than H's, can be a quarter or more too low. The film is taken to be this form of the crystal, though it may grow in another, or be amorphous.", "method": "Plane-wave PAW DFT. rev-vdW-DF2 made the structures and vibrations, from starts that learned potentials proposed, and r²SCAN+rVV10, optB88-vdW and RPBE are single points on those structures. optB88-vdW is close kin to rev-vdW-DF2, so their agreement shows little, and RPBE has no dispersion, so it binds large fragments too weakly. A star marks what is adsorbed. Each fragment is alone in its cell on a clean face, where a film that grows is crowded and rough. Energies are electronic, with no zero-point energy unless they say so. The slab is Mo72N36, with its lowest 72 atoms held, in a cell of 1.08 nm² by 25 Å, with a dipole correction. Its k-mesh is 2×2 shifted for structures and 3×3 shifted for energies, which are extrapolated from a Gaussian smearing of 0.2 eV. Each energy had a search for lower electronic states. rev-vdW-DF2's also tested for a magnet, and the other methods have spin only where it found one. Free molecules and solids were relaxed in rev-vdW-DF2 too, in cells and meshes of their own, and each method has one cutoff for them and the slab. Atoms count as bonded within 1.22 times the sum of their covalent radii plus 0.1 Å, and hollows of different stacking aren't told apart. Wavenumbers are with the slab held still, so by the reduced mass the stretch of a bond to one of its atoms is too low, by up to about half where that atom is much the lighter.", "search": "The learned potential PET-MAD relaxed 112 starts, which were made by docking it at random sites. It then tried 96 changes to the lowest. Another learned potential relaxed 144 more starts. DFT relaxed 2 of the proposed structures.", "known_errors": ["Against 9 binding energies of H, O and small molecules on Ru, Rh and Ir, derived from measurements, the mean absolute error was 0.33 eV (29% of the mean size) in rev-vdW-DF2, 0.49 (43%) in r²SCAN+rVV10, 0.33 (29%) in optB88-vdW and 0.29 (25%) in RPBE. In rev-vdW-DF2, all of them were too strong. RPBE's error is mostly that of NH₃ and two alkanes, which it binds too weakly or not at all. In rev-vdW-DF2, 7 differences between them of over 0.2 eV (0.61 on average) were 25% off, and 100% had the right sign. So rev-vdW-DF2 missed our pass mark (0.2 eV and 25%, with differences under 50% off and 85% right in sign). Trends between faces are barely tested. No measured case had a halogen, a precursor or a large ligand, or was on Mo or a compound.", "In all 26 whole reactions that were checked against tabulated enthalpies (of metal halides, carbonyls and RuO₄), all four methods put the way from the gaseous precursor to the film too far uphill, by a mean 1.6 to 1.9 eV a molecule (47% to 57% of the mean size). Their spread doesn't show this error, and how it's shared among the steps is unknown.", "A random 75 early fragments were searched again, about three times as hard and from another seed. In rev-vdW-DF2 that found a state over 0.1 eV lower (3% of a mean formation energy) in 6 of them, by at most 0.8 eV. The larger ones among them had had about 50 to 65 starts on PET-MAD, where later ones have 112."], "first_starts_that_became_something_else_on_PET-MAD": {"Mo(NH2)Br2* + Br*": 25, "MoBr2* + NH2* + Br*": 1, "Mo(NH2)Br* + 2 Br*": 1}, "formation_energy_eV": {"reaction": "Mo(solid) + 3 HBr(g) + NH3(g) → Mo(NH2)Br3* + 2 H2(g)", "rev-vdW-DF2": -6.23, "r²SCAN+rVV10": -7.06, "optB88-vdW": -6.5, "RPBE": -4.22, "range": "2.84 eV, 47% of their mean size (0.83 eV without RPBE)", "signs": "agree"}, "in_rev-vdW-DF2": {"bonded": "Mo to 4 Mo; Br to 1 Mo (×3); N to 1 Mo", "bonds_to_the_slab_Å": {"Mo1–Mo(s)": [2.85, 2.85, 2.88, 2.91], "Br2–Mo(s)": [2.64], "Br3–Mo(s)": [2.64], "Br4–Mo(s)": [2.63], "N5–Mo(s)": [2.14]}, "own_bonds_Å": {"Mo1–Br2": 2.59, "Mo1–Br3": 2.58, "Mo1–Br4": 2.6, "Mo1–N5": 2.09, "N5–H6": 1.03, "N5–H7": 1.03}, "bader_charge_e": -1.03, "bader_charges_e": {"Mo1": 0.91, "Br2": -0.51, "Br3": -0.5, "Br4": -0.5, "N5": -1.15, "H6": 0.36, "H7": 0.36}, "work_function_eV": {"clean": 4.15, "with_it": 4.16}, "d_band_centre_of_the_bonded_atoms_when_clean_eV": -0.3, "moment_of_the_cell_μB": 0.93, "largest_move_of_a_slab_atom_Å": 0.14, "wavenumbers_cm-1": "48 55 59 94 96 113 128 129 150 168 204 218 229 404 518 649 759 762 1487 3311 3394", "poses_and_their_eV_above_it_on_the_structures_mesh": [["Mo to 4 Mo; Br to 1 Mo (×3); N to 1 Mo", 0.0], ["Mo to 4 Mo; Br to 1 Mo (×3); N to 1 Mo", 0.02]], "structure_Å": "Mo1 0.00 0.00 1.76; Br2 -1.82 1.73 2.39; Br3 1.71 -1.83 2.39; Br4 1.81 1.78 2.31; N5 -1.48 -1.46 1.90; H6 -1.20 -2.35 2.33; H7 -2.37 -1.16 2.32; Mo(s) -1.51 -1.49 -0.23; Mo(s) 1.45 1.44 -0.27; Mo(s) -1.50 1.42 -0.21; Mo(s) 1.40 -1.51 -0.21"}, "doubts": ["Some of these results are doubtful; see the notes after them."], "notes_on_the_results": {"doubts": ["It has a moment in r²SCAN+rVV10 that differs from rev-vdW-DF2's by over 2 μB, so that energy may include the slab's own magnetism."]}, "run_times": ["a search for a fragment's poses with the learned potential PET-MAD (115 atoms): 1,118 s on 16 vCPUs (Intel Xeon).", "relaxations with a learned potential, and not DFT (115 atoms): 21 s on one shared H100.", "rev-vdW-DF2 relaxation of a slab, 3 runs (108 to 115 atoms): 56 to 373 s each on 16 vCPUs (AMD EPYC, Intel Xeon).", "rev-vdW-DF2 single point on a slab, with a search for lower electronic states, 2 runs (108 atoms): 35 to 473 s each on 16 vCPUs (AMD EPYC, Intel Xeon).", "r²SCAN+rVV10 single point on a slab, with a search for lower electronic states (108 atoms): 332 s on 16 vCPUs (Intel Xeon).", "optB88-vdW single point on a slab, with a search for lower electronic states (108 atoms): 247 s on 16 vCPUs (Intel Xeon).", "RPBE single point on a slab, with a search for lower electronic states (108 atoms): 180 s on 16 vCPUs (Intel Xeon).", "rev-vdW-DF2 single point on a slab, with a search for lower electronic states (115 atoms): 453 s on 32 vCPUs (AMD EPYC).", "rev-vdW-DF2 force constants of an adsorbate by finite differences in the DFT code, 2 runs (115 atoms): 892 to 925 s each on 16 vCPUs (AMD EPYC).", "r²SCAN+rVV10 single point on a slab, with a search for lower electronic states (115 atoms): 530 s on 32 vCPUs (AMD EPYC).", "optB88-vdW single point on a slab, with a search for lower electronic states (115 atoms): 170 s on 32 vCPUs (AMD EPYC).", "RPBE single point on a slab, with a search for lower electronic states (115 atoms): 445 s on 32 vCPUs (AMD EPYC)."]}